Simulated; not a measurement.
{"formula": "Rb3PbCl5", "space_group": "Pnma", "property": "effective masses", "method": {"name": "r²SCAN+rVV10 without spin–orbit coupling or phonons, as the bare bands' conductivity masses, averaged over each edge's carriers at 300 K", "program": "The DFT code and BoltzTraP2 26.3.1"}, "notes": ["A carrier's mass is the harmonic mean over directions.", "The distance to the next band is the least at one k-point, among the states within 0.1 eV of the edge.", "Spin–orbit coupling on its heavy atoms can change the masses markedly.", "Coordinates of k are in the reciprocal axes of the conventional cell.", "The remaining notes are on the crystal's structure and ground state.", "Without spin–orbit coupling, the gap in r²SCAN+rVV10 of a halide of Tl or Pb is typically about 10% too narrow.", "With spin–orbit coupling a gap in r²SCAN+rVV10 is usually too narrow, so it needn't be nearer the real one than the gap without."], "caution": "Some of these results are doubtful; see the notes after them.", "values": {"electron_mass_mₑ": 2.9, "electron_masses_by_direction_mₑ": {"along b": 1.4, "along c": 4.0, "along a": 9.6}, "electron_density_of_states_mass_mₑ": 5.9, "effective_density_of_conduction_states_at_300_K_per_cm3": 3.6e+20, "conduction_bottom_at": "near k = (0.31, 0, 0.38)", "distance_to_the_next_conduction_band_eV": 0.0, "hole_mass_mₑ": 6.4, "hole_masses_by_direction_mₑ": {"along b": 4.2, "along a": 6.7, "along c": 12}, "hole_density_of_states_mass_mₑ": 7.8, "effective_density_of_valence_states_at_300_K_per_cm3": 5.5e+20, "valence_top_at": "near k = (0, 0, 0.25)", "distance_to_the_next_valence_band_eV": 0.0}, "structure": {"cell": {"a": 8.517, "b": 15.721, "c": 8.269}, "sites": [["Rb", "4c", 0.0817, 0.25, 0.1392], ["Rb", "8d", 0.2397, 0.0466, 0.4695], ["Pb", "4c", 0.425, 0.25, 0.8552], ["Cl", "4c", 0.2256, 0.25, 0.521], ["Cl", "8d", 0.0549, 0.1152, 0.8228], ["Cl", "8d", 0.1089, 0.6238, 0.6301]], "relaxed_in": "r²SCAN+rVV10", "starting_structure": "a measured one from the Crystallography Open Database"}, "ground_state": {"method": "r²SCAN+rVV10", "program": "dft", "energy_above_hull_meV_per_atom": 0, "magnetic_order": "none"}, "notes_on_the_results": {"notes": ["The remaining notes are on the crystal's structure and ground state.", "The ground state's band edges weren't searched for again with spin–orbit coupling, so its gap with that may be too wide."], "on_the_method": {"known_error": "We have no test on bands as narrow as its holes', whose masses depend strongly on the functional, and whose real carriers often hop as small polarons."}}, "run_times": {"this_property": ["r²SCAN+rVV10 single point with band energies, 7 runs (36 atoms, 8 k-points): from 8 s (bands at 2 k-points) to 2.3 min (bands at 320 k-points) on 16 vCPUs (AMD EPYC), summing to 8.2 min.", "BoltzTraP2, band interpolation and Boltzmann transport (36 atoms, 13 bands, 404 irreducible k-points): 7 s on 4 vCPUs (AMD EPYC).", "Together these used 2.2 vCPU-hours."]}}